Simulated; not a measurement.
{"formula": "ScGa", "space_group": "Cmcm", "property": "optical response and colour of a metal", "method": {"name": "r²SCAN", "program": "dft", "known_error": "In our tests on 21 metals, its reflectance near 633 nm missed the measured one by 4 percentage points in the median, but by 19 to 28 in copper, TiN and AuAl₂, and in an earlier test by 38 in VN."}, "notes": ["The spectrum is that of independent particles, without local fields or spin–orbit coupling. The free electrons' damping isn't calculated, but taken as 0.1 eV. The transitions between bands are smeared by 0.1 eV, and their lifetimes, which would smooth peaks and dips, are left out.", "A reflectance is a flat surface's at normal incidence, and the colour is that of its mirror reflection in daylight. They and ε are means over polarisations. The film is free-standing and has that mean ε, and the sunlight is AM1.5G. The sphere is far smaller than the wavelength, and a value for a range is a mean over photon energy.", "These are the figures of the magnetic order that is given, and can change much with that order. The plasma energy and colour can be far off if the moments are false.", "The lowest plasmon is taken as the first energy at which ε₁ rises through zero with an ε₂ under 2, or under 5 if that zero is sharp. The strongest peak of energy loss can lie far higher. Over 8 eV ε₁ often grazes zero, so the plasmon can be many eV wide, and another zero could have counted. Its energy hasn't been tested against measurement."], "caution": "The crystal's structure or ground state is in some doubt; see the notes after the results.", "values": {"unscreened_plasma_energy_of_free_electrons_eV": 3.52, "least_unscreened_plasma_energy_over_polarisations_eV": 2.9, "polarisation_of_plasmon_and_onset": "along c", "lowest_plasmon_eV": 14.09, "interband_onset_eV": null, "reflectance_percent": {"450 nm": 41, "550 nm": 47, "633 nm": 51, "650 nm": 51}, "permittivity_at_633_nm": {"ε1": -2.3, "ε2": 16}, "interband_ε2": {"0.5 eV": 39, "0.75 eV": 27, "1 eV": 23, "1.25 eV": 25, "1.5 eV": 20, "2 eV": 15, "3 eV": 9.9, "5 eV": 10}, "plasmonic_quality_−ε1/ε2_at_633_nm": 0.15, "colour_CIELAB": {"L*": 74, "a*": 3, "b*": 7, "C*": 8}, "sunlight_absorbed_by_an_opaque_piece_percent": 48, "daylight_through_a_10_nm_film_percent": 36, "width_of_hyperbolic_range_eV": 0.0, "absorption_of_a_small_sphere_in_water_um2_per_um3": {"400 to 700 nm": 20, "700 to 1350 nm": 6.5}, "mean_interband_ε2_from_800_to_2500_nm": 26}, "structure": {"cell": {"a": 4.039, "b": 10.174, "c": 3.876}, "sites": [["Sc", "4c", 0, 0.1381, 0.25], ["Ga", "4c", 0, 0.4199, 0.25]], "relaxed_in": "r²SCAN", "starting_structure": "a measured one from the Crystallography Open Database"}, "ground_state": {"method": "r²SCAN", "program": "dft", "energy_above_hull_meV_per_atom": 0, "magnetic_order": "ferromagnetic", "kind_of_order_is_decided_in_this_method": false}, "notes_on_the_results": {"notes": ["The free electrons' plasma energy is 3.52 eV (3.6 along a, 2.9 along b and 4.0 along c). The plasmon is given for light polarised along c, where the crystal conducts best. That polarisation's ε₁ first rises through zero at 1.08 eV, but with an ε₂ of 26 that is too damped to count as a plasmon. The lowest zero that is sharp, or has little loss, is the plasmon at 14.09 eV.", "Up to 8 eV, the mean ε₂ of the transitions between bands has a local peak of 13 at 5.4 eV. For light polarised along c, the ε₂ of the transitions between bands is already over 1 at 0.3 eV, the lowest energy that is looked at, so no onset is given. A clear window, in which it stays under 1 just above the plasmon, is looked for only where the plasmon lies under 5 eV.", "At 633 nm, by axis, ε is 2.6 + 15i along a, −9.9 + 23i along b and 0.24 + 10i along c. Depending on the polarisation, it reflects 46% along a, 65% along b and 43% along c, a contrast of 23 points by the unrounded values.", "Between 0.5 and 5 eV, a small sphere of it in water absorbs with its most prominent peak at 3.40 eV, where its cross-section for each volume is 35 μm² per μm³ and ε is 0.69 + 6.7i for the polarisation that absorbs most. The sphere's plasmon needs ε₁ near −3.5 and a small ε₂.", "From 1.25 eV to 2.57 eV, ε₁ is negative for one polarisation and positive for another, and that is the widest of several such stretches. But to count as hyperbolic it has to be larger in size than ε₂ in both, and no such range is 0.05 eV wide. Within that stretch it comes nearest at 1.36 eV, where ε is 1.3 + 17i along a, 8.1 + 28i along b and −9.0 + 29i along c.", "The remaining notes are on the crystal's structure and ground state.", "Learned potentials relaxed some other structures of this formula and put them higher, and DFT didn't calculate them, so one may still be lower.", "The magnetic order is undecided, since the lowest states are too close to rank with confidence. DFT often gives a metal weak moments that the real one lacks, so this one's may not be real."]}, "run_times": {"this_property": ["r²SCAN single point with independent-particle optics (4 atoms, 2,646 k-points, 34 empty bands, spin-polarised): 2.6 min on 16 vCPUs (AMD EPYC)."]}}